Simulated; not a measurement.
{"formula": "BaAg2GeSe3S", "space_group": "Cm", "property": "piezoelectric response", "method": {"name": "r²SCAN+rVV10, from the Berry phases and stresses of strained cells, the Born charges and the vibrations at Γ, at 0 K, with the response to a field in r²SCAN", "program": "dft", "known_error": "In our tests of r²SCAN on three crystals like wurtzite, d₃₃ was 2 to 20% from the measured one, and a soft crystal's coefficients, or those whose electrons' and atoms' parts largely cancel, can be much further off."}, "notes": ["The remaining notes are on the crystal's structure and ground state.", "r²SCAN+rVV10 puts Cu's and Ag's filled d levels too high, so such a compound's gap is typically 0.6 to 1.1 eV too narrow, and can close."], "values": {"largest_longitudinal_e_C_per_m2": null, "largest_longitudinal_d_pC_per_N": null, "largest_shear_d_pC_per_N": null, "size_of_hydrostatic_d_pC_per_N": null, "largest_longitudinal_g_mV_m_per_N": null, "largest_thickness_coupling_k2_percent": null, "largest_shear_thickness_coupling_k2_percent": null, "largest_clamped_film_e31f_C_per_m2": null, "largest_harvesting_figure_GPa": null, "e_C_per_m2": null, "d_pC_per_N": null}, "structure": {"cell": {"a": 8.206, "b": 10.021, "c": 6.418, "beta": 129.36}, "sites": [["Ag", "4b", 0, 0.2429, 0], ["Ba", "2a", 0.4862, 0, 0.4913], ["Ge", "2a", 0.9934, 0, 0.5122], ["Se", "2a", 0.6395, 0, 0.115], ["Se", "4b", 0.1517, 0.1939, 0.5046], ["S", "2a", 0.0217, 0, 0.8799]], "relaxed_in": "r²SCAN+rVV10", "starting_structure": "a calculated one from the Open Quantum Materials Database"}, "ground_state": {"method": "r²SCAN+rVV10", "program": "dft", "energy_above_hull_meV_per_atom": 8, "magnetic_order": "none"}, "notes_on_the_results": {"notes": ["No reliable coefficients were found. The lowest vibration at Γ has a frequency of 19i cm⁻¹, which is within its error of zero, so the calculation can't tell whether the crystal would distort. That vibration's kinetic energy is 99% Ag."]}, "run_times": {"this_property": ["r²SCAN+rVV10 finite-difference Γ-point phonons with their ground state, 2 runs (8 atoms): 88 s (5×5×5 k-mesh) and 3.8 min (432 k-points) on 16 vCPUs (AMD EPYC).", "r²SCAN DFPT permittivity and Born charges with their ground state (8 atoms, 5×5×5 k-mesh, 7×7×7 k-mesh for the density and further k-points of its own for the field's response): 1.9 min on 16 vCPUs (Intel Xeon).", "Together these used 1.9 vCPU-hours."]}}